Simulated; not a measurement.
{"formula": "Ac4CuO7", "space_group": "C2/m", "property": "magnetic ground state among collinear orders", "method": {"name": "r²SCAN", "program": "dft", "known_error": "On insulators without a U in our tests, it told rightly whether a magnet has a net moment or is an antiferromagnet in 124 of 135, missed measured ordered moments by 0.4 μB on average, and gave an order to 9 of 22 that really have none."}, "notes": ["The moments are spins alone, and a site's is that within a sphere whose radius is about 0.4 of its atom's shortest bond.", "A label such as O2 counts that element's sites, in the structure's order.", "The values with spin–orbit coupling rest on a further run, with no atom moved and the spins started along c. All the others leave it out."], "caution": "Some of these results are doubtful; see the notes after them.", "structure": {"cell": {"a": 13.856, "b": 4.175, "c": 9.493, "beta": 132.86}, "sites": [["Cu", "2a", 0, 0, 0], ["Ac", "4i", 0.2577, 0, 0.8513], ["Ac", "4i", 0.418, 0, 0.6209], ["O", "2b", 0, 0.5, 0], ["O", "4i", 0.0795, 0, 0.8974], ["O", "4i", 0.2055, 0, 0.5572], ["O", "4i", 0.3665, 0, 0.2968]], "relaxed_in": "r²SCAN", "starting_structure": "a calculated one from the Alexandria database"}, "values": {"magnetic_order": "antiferromagnetic", "kind_of_order_is_decided_in_this_method": true, "net_moment_μB_per_formula_unit": 0.0, "site_moments_μB": {"Cu": [0.43, -0.43], "O2": [0.05, -0.05]}, "with_spin_orbit": {"sizes_of_spin_moments_μB": {"Cu": 0.42}}, "without_it_on_the_same_k_points": {"sizes_of_spin_moments_μB": {"Cu": 0.43}}, "list_of_orders": [{"order": "the ground state's order (spins opposed in all of the Cu–Cu pairs at 4.18 Å)", "energy_meV_per_magnetic_atom": -68}, {"order": "no moments", "energy_meV_per_magnetic_atom": 0}]}, "ground_state": {"method": "r²SCAN", "program": "dft", "energy_above_hull_meV_per_atom": 0}, "notes_on_the_results": {"notes": ["By their coarse meshes of k-points, the list's energies can be several meV off.", "Spins are opposed in all of the Cu–Cu pairs at 4.17 Å. The spins form alternating (110) layers, 3.9 Å apart. The pairs that O bridges at over 140° are Cu–O–Cu at 4.17 Å (180°), all opposed.", "This is the lowest state found from eight collinear starts. The list's distances and energies, per Cu, are from rougher runs with fewer k-points, on the structure relaxed from parallel spins. With the two compared states relaxed and with the full k-points, this state lies 55 meV per Cu below the state without moments. In the list, the state at 0 is a metal.", "Without a U, the gap in r²SCAN of a compound with moments on an open d shell can be several times too narrow."]}}